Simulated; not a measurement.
{"formula": "Ca2PtAu3Sn4", "space_group": "P-4m2", "property": "relaxed structure and formation energy", "method": {"name": "r²SCAN", "program": "dft", "known_error": "On alloys and other crystals with few anions or none in our tests, it missed measured formation enthalpies by 0.05 eV per atom and volumes by 1.5% on average. Its competing phases and elements may have used any of our builds. Put on one zero, their energies agreed within 0.13 meV per atom in nine of ten, but about one magnetic run in fifty ended in another state."}, "notes": ["A learned potential took the relaxation's first steps, and DFT finished it. No distortion of lower symmetry was looked for, except any that an order of spins or orbitals brings, so the crystal may be unstable against one.", "The values with spin–orbit coupling rest on a further run, with no atom moved. All the others leave it out.", "The hull is built from a list of measured and predicted phases of these elements, in the same method. Most of those were relaxed by a learned potential and then loosely by DFT, which in a few left the potential's cell as it was.", "In our tests the cohesive energies of 22 transition metals missed by 0.4 eV per atom on average, and a compound carries its elements' errors in proportion.", "The states at the Fermi level are averaged over about 0.1 eV.", "A label such as Au1 counts that element's sites, in the structure's order.", "The formation energy is relative to fcc Ca, fcc Pt, fcc Au and grey Sn.", "Our list of phases has no other structure of this formula, so none was compared.", "r²SCAN puts grey tin, the reference for Sn, about 0.1 eV per atom too far below white tin, the metal (against the real difference in Mehl et al., arXiv:2010.07168). So a metal's formation energy can be about 0.1 eV too high for each Sn atom, as our fit to measured intermetallics also finds, with a wide scatter. That changes its energy above the hull only where elemental Sn is a competing phase."], "values": {"formation_energy_eV_per_atom": -0.547, "energy_above_hull_meV_per_atom": 86, "cohesive_energy_eV_per_atom": 3.86, "band_gap_eV": 0.0, "states_at_fermi_level_per_eV_per_atom": 0.42, "unenhanced_sommerfeld_coefficient_mJ_per_K2_per_mol_of_atoms": 1.0, "density_g_per_cm3": 9.34, "volume_Å3_per_atom": 23.83, "magnetic_order": "none", "formation_energy_with_spin_orbit_eV_per_atom": -0.548, "band_gap_with_spin_orbit_eV": 0.0, "states_at_fermi_level_with_spin_orbit_per_eV_per_atom": 0.42, "dimensions_of_bonding": 3, "is_polar": false, "nearest_neighbours_Å": {"Au–Sn": 2.63, "Pt–Sn": 2.7, "Ca–Sn": 3.44}, "neighbours": {"Ca": "8 Sn (4 at 3.44 and 4 at 3.85 Å), 2 Pt at 3.46 Å and 6 Au (2 at 3.46 and 4 at 3.55 Å) [1 more Sn at 4.02 Å]", "Pt": "4 Sn at 2.70 Å, 4 Au at 3.24 Å and 4 Ca at 3.46 Å", "Au1": "4 Sn at 2.70 Å, 4 Pt at 3.24 Å and 4 Ca at 3.46 Å", "Au2": "5 Sn (1 at 2.63 and 4 at 2.81 Å) and 4 Ca at 3.55 Å", "Sn1 and Sn2": "4 Au at 2.81 Å, 4 Sn at 3.24 Å and 4 Ca at 3.85 Å [distorted cuboctahedron]", "Sn3": "3 Au (1 at 2.63 and 2 at 2.70 Å), 2 Pt at 2.70 Å and 4 Ca at 3.44 Å [1 more Ca at 4.02 Å]"}, "lowest_mixture_of_other_formulas": [{"formula": "CaAuSn", "space_group": "Pnma", "share_of_atoms": 0.514, "formation_energy_eV_per_atom": -0.802, "structure_is_from": "the Materials Project"}, {"formula": "Pt2AuSn4", "space_group": "R-3m", "share_of_atoms": 0.35, "formation_energy_eV_per_atom": -0.412, "structure_is_by_analogy": true}, {"formula": "Ca4Au10Sn3", "space_group": "Cmce", "share_of_atoms": 0.121, "formation_energy_eV_per_atom": -0.61, "structure_is_by_analogy": true}, {"formula": "AuSn", "space_group": "P6_3/mmc", "share_of_atoms": 0.014, "formation_energy_eV_per_atom": -0.13, "structure_is_from": "the Materials Project"}], "energy_above_that_mixture_meV_per_atom": 86}, "structure": {"cell": {"a": 4.577, "c": 11.375}, "sites": [["Ca", "2g", 0, 0.5, 0.2283], ["Pt", "1a", 0, 0, 0], ["Au", "1b", 0.5, 0.5, 0], ["Au", "2g", 0, 0.5, 0.6433], ["Sn", "1c", 0.5, 0.5, 0.5], ["Sn", "1d", 0, 0, 0.5], ["Sn", "2g", 0, 0.5, 0.8749]], "relaxed_in": "r²SCAN", "before_relaxation": {"source": "a calculated one from the Alexandria database", "space_group": "P-4m2", "cell": {"a": 4.646, "c": 11.399}, "sites": [["Ca", "2g", 0, 0.5, 0.2271], ["Pt", "1a", 0, 0, 0], ["Au", "1b", 0.5, 0.5, 0], ["Au", "2g", 0, 0.5, 0.6433], ["Sn", "1c", 0.5, 0.5, 0.5], ["Sn", "1d", 0, 0, 0.5], ["Sn", "2g", 0, 0.5, 0.876]]}}, "notes_on_the_results": {"notes": ["No lower state came from starting with parallel spins."]}, "run_times": {"relaxation_and_ground_state": ["The learned potential PET-MAD, first guess at the structure, which DFT may not use (10 atoms): 11 s on 4 vCPUs (Intel Xeon).", "r²SCAN single point, 5 runs (10 atoms): from 12 s (128 k-points, light settings) to 31 s (384 k-points) on 4 vCPUs (Intel Xeon), summing to 96 s.", "r²SCAN relaxation (10 atoms, 192 k-points, 6 steps): 14 s on 16 vCPUs (AMD EPYC).", "r²SCAN single point with band energies (10 atoms, 196 k-points, bands at 101 k-points): 15 s on 16 vCPUs (AMD EPYC).", "r²SCAN single point with density of states (10 atoms, 147 k-points, 1,176-point k-mesh for the density of states): 18 s on 16 vCPUs (AMD EPYC).", "r²SCAN+SOC single point with density of states (10 atoms, 147 k-points, 1,176-point k-mesh for the density of states): 72 s on 16 vCPUs (Intel Xeon).", "Together these used 39 vCPU-minutes."]}}